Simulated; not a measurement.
{"formula": "C7H12N2O3", "space_group": "P-1", "property": "refractive index and optical absorption", "method": {"name": "r²SCAN+rVV10 by independent particles, moved to HSE06's gap, without excitons, local fields, phonons or spin–orbit coupling", "program": "dft", "known_error": "In our tests on three crystals of molecules or rare-gas atoms the refractive index was 6 to 9% too high, partly because their relaxed cells are denser than the measured ones."}, "notes": ["Local fields, which are strong in a molecule or a molecular ion, would lower the index most along its bonds, and can halve the birefringence, though they hardly changed a carbonate's.", "The onsets rest on HSE06's gap, which is too narrow in such crystals, and leave out excitons, which lower a real edge and so take back much of that error, or reverse it. In our two tests, that gap lay 0.3 and 0.4 eV above the measured edge of absorption.", "Coordinates of k are in the reciprocal axes of the conventional cell.", "The remaining notes are on the crystal's structure and ground state.", "In a crystal of molecules, the gap in r²SCAN+rVV10 was typically 35 to 45% narrower than by G₀W₀ in our tests."], "caution": "Some of these results are doubtful; see the notes after them.", "values": {"refractive_index_at_long_wavelengths": 1.61, "electronic_permittivity": 2.59, "refractive_index_at_589_nm": 1.63, "refractive_index_at_589_nm_by_polarisation": {"at 14° from b": 1.55, "at 19° from c": 1.66, "at 13° from a": 1.67}, "birefringence_at_long_wavelengths": 0.117, "birefringence_at_589_nm": 0.125, "abbe_number": 51, "onset_of_direct_absorption_at_1_per_μm_eV": 5.89, "onset_above_band_gap_eV": 0.23, "onset_of_direct_absorption_at_10_per_μm_eV": 6.48, "direct_absorption_at_589_nm_per_μm": 0, "efficiency_of_an_ideal_solar_cell_0.5_μm_thick_by_direct_absorption_percent": 0.0}, "structure": {"cell": {"a": 7.291, "b": 7.511, "c": 7.874, "alpha": 89.56, "beta": 100.15, "gamma": 110.52}, "sites": [["C", "2i", 0.0779, 0.2235, 0.3628], ["C", "2i", 0.0831, 0.8016, 0.177], ["C", "2i", 0.2771, 0.696, 0.932], ["C", "2i", 0.2972, 0.8159, 0.2323], ["C", "2i", 0.3467, 0.5826, 0.6647], ["C", "2i", 0.4079, 0.2692, 0.0617], ["C", "2i", 0.4218, 0.2006, 0.9066], ["H", "2i", -0.0107, 0.6596, 0.1213], ["H", "2i", 0.0287, 0.8287, 0.2908], ["H", "2i", 0.0694, 0.9057, 0.0826], ["H", "2i", 0.1643, 0.0501, 0.5129], ["H", "2i", 0.1198, 0.6658, 0.881], ["H", "2i", 0.208, 0.5998, 0.6052], ["H", "2i", 0.2852, 0.2829, 0.1136], ["H", "2i", 0.3095, 0.1306, 0.7956], ["H", "2i", 0.3071, 0.7117, 0.3273], ["H", "2i", 0.3283, 0.4325, 0.6674], ["H", "2i", 0.3917, 0.9581, 0.2878], ["H", "2i", 0.4655, 0.655, 0.5947], ["O", "2i", 0.1003, 0.873, 0.6235], ["O", "2i", 0.1307, 0.3657, 0.2748], ["O", "2i", 0.225, 0.1685, 0.45], ["N", "2i", 0.3807, 0.775, 0.0869], ["N", "2i", 0.4031, 0.6685, 0.8403]], "relaxed_in": "r²SCAN+rVV10", "starting_structure": "a measured one from the Crystallography Open Database"}, "ground_state": {"method": "r²SCAN+rVV10", "program": "dft", "energy_above_hull_meV_per_atom": 149, "magnetic_order": "none"}, "notes_on_the_results": {"notes": ["Every transition is moved up by 1.35 eV, which makes the least direct gap 5.66 eV, as in HSE06. That is also its band gap.", "The transition across r²SCAN+rVV10's least direct gap, at the zone-boundary point k = (0, 0.5, −0.5), is forbidden or nearly so: its Kane energy 2|p|²/m is under 0.01 eV. The first transition at that point whose mean Kane energy is 1 eV or more lies 0.79 eV higher.", "Some polarisation reaches 1 per μm at 5.70 eV, but from 5.99 to 6.18 eV none does, and only at 6.80 eV do they all. The first polarisation lies at 34° from a and the last at 16° from b, 81° apart. In between, the strongest absorption falls back to 0.02 per μm, at 6.12 eV.", "Up to 13 eV, the mean ε₂, smoothed by 0.1 eV, has peaks of 2.5 at 7.5 eV, 1.5 at 8.7 eV, 1.5 at 9.2 eV and 1.5 at 9.7 eV.", "A weaker band lies below the main absorption, and the onset at 1 per μm may be either's.", "The remaining notes are on the crystal's structure and ground state.", "Its volume ends 7% smaller than in the measured structure from which it began. The calculation leaves out thermal and zero-point expansion."]}, "run_times": {"this_property": ["HSE06 single point with band energies (48 atoms, 18 k-points, bands at 6 k-points): 25 s on 16 vCPUs (AMD EPYC).", "r²SCAN+rVV10 single point with independent-particle optics (48 atoms, 48 k-points, 173 bands, k·p interpolation between the k-points): 37 s on 16 vCPUs (AMD EPYC).", "r²SCAN+rVV10 single point with independent-particle optics (48 atoms, 48 k-points, 1 k-point for the optics, 69 empty bands): 21 s on 16 vCPUs (AMD EPYC).", "Together these used 22 vCPU-minutes."]}}